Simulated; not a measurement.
{"formula": "Sc2AlMoO6", "space_group": "R3", "property": "lattice thermal conductivity", "of": {"temperature_K": 300}, "method": {"name": "the phonons' Boltzmann equation with three-phonon, four-phonon and isotope scattering but none by spins, and wave-like tunnelling between branches, on forces from r²SCAN+U", "program": "Our DFT code, phono3py 4.13 and FourPhonon 1.3, with our own scripts for the force constants", "known_error": "In our test of r²SCAN near 300 K on 44 crystals that are bonded in three dimensions, it lay typically 13% above single crystals' measured values and 50% above polycrystals', and one in ten was off by a factor of 2. None of those was a metal or a magnet, or held hydrogen."}, "notes": ["The conductivity is a mean over directions, for the perfect lattice as it is at 0 K, whether or not that survives to this temperature.", "The force constants were fitted to the forces in 70 randomly displaced supercells, with Born charges found by perturbation theory in our DFT code with PBEsol+U, on the crystal as relaxed in that, with a U of 4.38 eV on Mo.", "The strongest bonds set the cubic forces' share, which says little of a loosely held atom.", "The carriers' medians are weighted by the heat that each mode carries, and that of the free path needn't be the product of the other two. These medians follow whichever modes still carry the heat, so more scattering can raise them.", "Branches are counted from the lowest at each wavevector.", "The phonons' mesh has 1,089 wavevectors, and a listed mode's share of the heat is that of all its equivalent wavevectors together. The modes nearest Γ also stand for the longer waves that the mesh misses, so their shares, and those of the lowest frequencies, depend on the mesh.", "Tunnelling between branches is in the conductivity, and is left out of the shares of the heat and of the medians.", "The crystal is taken as perfectly ordered, and any mixing of its elements on one kind of site, as in a solid solution, would usually lower the conductivity, and greatly if their masses differ widely.", "An element's sites are numbered in the order in which the structure lists them.", "The heat capacity and the diffusivity too are the vibrations' alone.", "Wavevectors q are in the reciprocal axes of the conventional cell.", "The remaining notes are on the crystal's structure and ground state.", "In r²SCAN+U, our DFT code puts Mo₂O₃, of which our lists have no measured sample, 0.2 eV per Mo below a mixture of Mo and MoO₂, with the metal at its fitted energy. VASP, whose U acts on other orbitals, puts it 0.1 eV above. So the energy of a reaction in which trivalent Mo changes its valence is unsure by a few tenths of an eV per Mo, which can bear on the energy above the hull.", "The gap in r²SCAN+U may be too narrow, but a U on Mo or W can also open a gap in a crystal that is really a metal.", "r²SCAN+U can choose the wrong magnetic order, or give one to a crystal that really has none."], "structure": {"cell": {"a": 5.21, "c": 13.876}, "sites": [["Sc", "3a", 0, 0, 0], ["Sc", "3a", 0, 0, 0.5], ["Al", "3a", 0, 0, 0.2084], ["Mo", "3a", 0, 0, 0.7087], ["O", "9b", 0.0342, 0.3341, 0.2748], ["O", "9b", 0.0517, 0.6756, 0.782]], "relaxed_in": "r²SCAN+U (U = 2.7 eV on Mo)", "starting_structure": "a calculated one from the Alexandria database"}, "values": {"conductivity_W_per_m_K": 13, "conductivity_by_axis_W_per_m_K": {"a": 13, "b": 13, "c": 13}, "isotopically_pure_conductivity_W_per_m_K": 13, "conductivity_in_100_nm_grains_W_per_m_K": 7.5, "frequency_below_which_heat_is_carried_in_100_nm_grains_cm-1": {"50%": 113, "90%": 250}, "percent_of_heat_by_the_lowest_three_branches_in_100_nm_grains": 79, "lattice_thermal_diffusivity_mm2_per_s": 4.6, "isochoric_heat_capacity_MJ_per_m3_K": 2.82, "heat_carriers": {"median_free_path_nm": 61, "median_speed_km_per_s": 4.2, "median_lifetime_ps": 13, "percent_of_heat_capacity_that_carries_half_the_heat": 0.7}, "frequency_below_which_heat_is_carried_cm-1": {"50%": 85, "90%": 198}, "percent_of_heat_by_frequency_cm-1": {"0 to 50": 19, "50 to 100": 41, "100 to 150": 24, "150 to 200": 6, "200 to 250": 4, "250 to 300": 3, "over 300": 3}, "percent_of_heat_by_branch": {"1": 28, "2": 30, "3": 30, "4": 2, "5": 2, "6": 2, "7 to 30": 7}, "modes_that_carry_the_most_heat": [{"branch": 3, "at": "q = (1/11, 0, 0)", "equivalent_wavevectors": 6, "frequency_cm-1": 57, "speed_km_per_s": 8.4, "lifetime_ps": 46, "percent_of_heat": 8.5}, {"branch": 2, "at": "q = (1/11, 0, 0)", "equivalent_wavevectors": 6, "frequency_cm-1": 34, "speed_km_per_s": 4.9, "lifetime_ps": 62, "percent_of_heat": 4.0}, {"branch": 3, "at": "q = (0, 0, 1/3)", "equivalent_wavevectors": 2, "frequency_cm-1": 61, "speed_km_per_s": 7.4, "lifetime_ps": 51, "percent_of_heat": 3.4}, {"branch": 2, "at": "q = (0, 1/11, 1/3)", "equivalent_wavevectors": 6, "frequency_cm-1": 48, "speed_km_per_s": 4.8, "lifetime_ps": 51, "percent_of_heat": 3.3}, {"branch": 3, "at": "q = (1/11, 0, 1/3)", "equivalent_wavevectors": 6, "frequency_cm-1": 85, "speed_km_per_s": 7.9, "lifetime_ps": 17, "percent_of_heat": 2.9}, {"branch": 1, "at": "q = (0, 1/11, 1/3)", "equivalent_wavevectors": 6, "frequency_cm-1": 42, "speed_km_per_s": 4.1, "lifetime_ps": 53, "percent_of_heat": 2.4}, {"branch": 1, "at": "q = (1/11, 0, 0)", "equivalent_wavevectors": 6, "frequency_cm-1": 26, "speed_km_per_s": 3.9, "lifetime_ps": 56, "percent_of_heat": 2.3}, {"branch": 3, "at": "q = (0, 1/11, 1/3)", "equivalent_wavevectors": 6, "frequency_cm-1": 85, "speed_km_per_s": 7.8, "lifetime_ps": 13, "percent_of_heat": 2.1}], "heat_capacity_weighted_anharmonic_linewidth_percent_of_frequency": 1.2, "cubic_forces_at_classical_thermal_displacements_percent_of_harmonic": 14, "four_phonon_percent_of_heat_carrying_phonons_scattering": 2, "tunnelling_percent_of_conductivity": 2}, "ground_state": {"method": "r²SCAN+U", "program": "our DFT code", "energy_above_hull_meV_per_atom": 58, "magnetic_order": "antiferromagnetic"}, "notes_on_the_results": {"notes": ["The forces are those of the antiferromagnetic state that was calculated, at 0 K. Its spins then have less symmetry than the crystal, so the fit averages the force constants over their domains, and misses the harmonic forces by 0.6%. Heat that the spins carry is left out, and so is their scattering of phonons. That scattering would lower the lattice's part, above all where the spins are disordered. In our test at 300 K, MnF₂, MnO and MnTe, and NiO and Fe₂O₃ with a U, came out at 0.7 to 1.4 times their measured conductivities, but Cr₂O₃ at 3.4 times.", "The conductivity would be 2% higher without four-phonon scattering, and unchanged in the relaxation-time approximation.", "Our own correction for the longest sound waves, which phono3py's mesh samples poorly, gives 14% of the conductivity.", "The grains' walls are taken to scatter every phonon. The conductivity in grains includes 0.29 W/(m K) of tunnelling, which was calculated again with the walls' scattering added to the modes' widths.", "By the fitted force constants, the lowest optical mode at Γ is 212 cm⁻¹, moving the atoms mostly along c, with 54% of its kinetic energy on Sc (48% on Sc1) and 34% on Mo; and the lowest mode of the waves that double the cell, at q = (1/2, 0, 1/2), is 132 cm⁻¹, with 53% of its kinetic energy on Mo, 25% on Sc (20% on Sc2) and 21% on O (11% on O1). A mode can be low because its atoms are heavy, so these shares needn't show which atom is held most loosely.", "A separate calculation of its harmonic spectrum, by frozen waves, found no imaginary mode at its own wavevectors."]}, "run_times": {"this_property": ["Drawing of randomly displaced supercells: 2 s on 4 vCPUs (AMD EPYC).", "Our DFT code, r²SCAN+U single point, 74 runs (spin-polarised): from 11 s (80 atoms, 4 k-points) to 97 s (100 atoms, 2×2×2 k-mesh) on 16 vCPUs, summing to 40 min.", "Our DFT code, PBEsol+U single point (20 atoms, 48 k-points, spin-polarised): 31 s on 4 vCPUs (Intel Xeon).", "Our DFT code, PBEsol+U single point (20 atoms, 192 k-points, spin-polarised): 36 s on 16 vCPUs (Intel Xeon).", "Our DFT code, PBEsol+U relaxation (20 atoms, 48 k-points, spin-polarised, 6 steps): 17 s on 16 vCPUs (AMD EPYC).", "Our DFT code, PBEsol+U single point with band energies, 2 runs (20 atoms, 192 k-points, spin-polarised): 41 s (bands at 61 k-points) and 55 s (bands at 154 k-points) on 16 vCPUs (Intel Xeon).", "Our DFT code, PBEsol+U DFPT permittivity and Born charges with their ground state (20 atoms, 48 k-points, further k-points of its own for the field's response, spin-polarised): 20 s on 16 vCPUs (AMD EPYC).", "phono3py and FourPhonon, phonon Boltzmann transport with three-phonon scattering and randomly sampled four-phonon processes, after a fit of force constants to given forces (10 atoms, 1,089 three-phonon q-points): 4.4 min on 16 vCPUs (Intel Xeon).", "Together these used 13 vCPU-hours."]}}